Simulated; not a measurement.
{"series": "Guests making the same hops into vacancies of amorphous Ru₅₀Zr₅₀, in which only the guest changes", "guest": "Cu", "host": "amorphous Ru₅₀Zr₅₀", "what": "One Cu atom on a site of Ru or Zr, hopping into a vacancy of that site's element beside it. A real glass needn't diffuse by vacancies, which can close up, above all when it's warm.", "method": "Plane-wave PAW DFT in our DFT code, in neutral cells at the host's own lattice, with a Gaussian smearing of 0.1 eV and no vibrational terms. r²SCAN relaxed the atoms to about 0.025 eV/Å, and ran climbing-image elastic bands to 0.06, at the one k-point (¼, ¼, ¼) and without the program's default test that a top has only one unstable direction. Its energies are single points with a search for lower electronic states, on a shifted 2×2×2 mesh, with a smooth cutoff centred on 510 eV, and are extrapolated to no smearing. PBEsol and RPBE have the same structures, scaled to the host's volume in that functional, with no relaxation or search of their own, so a very low barrier can come out negative. They start from r²SCAN's state, or for a foreign guest from V to Ni afresh, with a moment on it.", "search": "The learned potential PET-MAD-S 1.6 tried 24 random vacancies, each with up to three of its nearest like atoms. 14 stayed open at both ends of a hop with a barrier, and each took its easiest such hop. r²SCAN ran 12 of them for the host's own atom, and these are among those that it confirmed. So they aren't a fair sample of all its sites, and probably favour that atom over a guest. A guest starts from that atom's band. The potential also relaxed three bowed paths for it, and r²SCAN ran the lowest that went another way, if that was about as low. Other neighbours' hops, and the vacancy's way back round the guest, weren't tried.", "definitions": "The substitution energy is that of exchanging a host atom for the guest, with both elements as reservoirs. It and the binding count from any lower state to which the host relaxed once its atom was put back (host_settled_by_eV). A vacancy's formation energy is against its own element too. The binding is positive where the guest makes the vacancy cheaper to form. The barrier is the path's top over its start. The activation over the host's own atom is the guest's barrier, less that atom's on the same hop and less the binding. An element's reference is its crystal, relaxed in each functional: face-centred cubic Cu; hexagonal close-packed Ru; hexagonal close-packed Zr. A rate is (kT/h) exp(−barrier/kT), with that prefactor assumed, for a guest that is already at the start. It ignores the hop back, and so is no rate of diffusion. Neighbours lie within 0.45 Å of the sum of the two covalent radii. Charges and volumes are Bader's, and are null where the program warned of unstable basins at or beside the guest, and for Be, whose charges proved erratic. Moments are Hirshfeld's, and in a host that is otherwise no magnet a small one on the cell alone may be an artefact. atoms_near lists those within 3.6 Å of the guest, by their x, y and z from it in Å. band is at the one k-point, and gives each image's distance of the guest from its start in Å, and its energy in eV. Of the other bands, an unfinished one was usually stopped as too high, so its top is no saddle, and one to no well ends under 0.05 eV below its top. band's_warnings are the program's own codes. estimated_change_at_a_relaxed_volume_eV comes from the pressures and the bulk modulus, and isn't included in any value.", "lab_check": "This missed its check. In 14 cases in glasses of metals alone, changes between guests in the main method's mean activation over the host's own atom were set against those in measured activation energies of diffusion (Hahn et al., 1987; Dörner and Mehrer, 1991; Sharma et al., 1994; Faupel et al., 2003). They were off by a mean of 0.28 eV, or 99% of their measured size, and 3 of the 6 over 0.3 eV had the right sign. No barrier, binding, substitution energy or vacancy's energy was checked by itself.", "known_errors": "Sites differ, and one guest's barriers in one host scatter by a median 60% of their mean. A missed path leaves a barrier too high. Twice as many bowed paths from another seed moved 48 barriers by a mean of 0.000 eV (0.0% of their mean size). Going from the one k-point to the mesh moved 1309 barriers of voids and vacancies by a mean of 0.05 eV (5% of their mean size), and a 3×3×3 mesh then moved 16 voids' barriers by a mean of 0.02 eV (1% of their mean size). VASP's r²SCAN, on the same structures, differed from 23 barriers by a mean of 0.005 eV (0.5% of their mean size). The test of a top's order left 13 voids' barriers unchanged, 12 of them in metallic glasses. Three more, in trial cells of nitrides, gave no comparison, as the repeat found a lower start. No larger cell was tried.", "the_host": {"cells": "3 periodic cells with no surface, chosen from four or five for a low energy and no strong Bragg peak, though so small a cell can be partly ordered or demixed. Learned potentials quenched them from the melt (NEP89, under 1 GPa, at about 7 and 30 K/ps; PET-MAD-S 1.6 at about 50 K/ps). The learned PET-MAD-S 1.6 annealed each briefly and kept whichever of 570 or more local disturbances, swaps of unlike atoms among them, lowered it, and r²SCAN relaxed it to about zero stress. Such a glass can still settle further, and a deposited film can be more porous, less pure or crystalline.", "atoms_in_a_cell": {"Ru": 50, "Zr": 50}, "in_r²SCAN_without_spin": {"density_g_cm3": 8.82, "one_cell's_rough_bulk_modulus_GPa": 170, "states_at_the_Fermi_level_per_eV_and_atom": 0.71}}, "over_the_hops": {"on_Ru_sites": {"substitution_energy_eV": {"count": 3, "mean": {"r²SCAN": 0.28, "PBEsol": 0.2, "RPBE": 0.24}, "r²SCAN's_range": [0.01, 0.58], "r²SCAN's_standard_error": 0.16, "methods'_agreement_beyond_0.05_eV": {"on_each_member's_sign": {"agree": 2, "disagree": 0, "too_close_to_tell": 1}, "on_each_pair's_order": {"agree": 3, "disagree": 0}}}, "binding_to_the_vacancy_eV": {"count": 3, "mean": {"r²SCAN": -0.14, "PBEsol": -0.12, "RPBE": -0.11}, "r²SCAN's_range": [-0.16, -0.1], "r²SCAN's_standard_error": 0.02, "methods'_agreement_beyond_0.05_eV": {"on_each_member's_sign": {"agree": 3, "disagree": 0}, "on_each_pair's_order": {"agree": 0, "disagree": 0, "too_close_to_tell": 3}}}, "barrier_eV": {"count": 3, "mean": {"r²SCAN": 1.0, "PBEsol": 0.98, "RPBE": 0.87}, "r²SCAN's_range": [0.64, 1.48], "r²SCAN's_standard_error": 0.25, "methods'_agreement_beyond_0.05_eV": {"on_each_member's_sign": {"agree": 3, "disagree": 0}, "on_each_pair's_order": {"agree": 3, "disagree": 0}}}, "activation_over_the_host's_own_atom_eV": {"count": 3, "mean": {"r²SCAN": 0.13, "PBEsol": 0.07, "RPBE": 0.04}, "r²SCAN's_range": [0.0, 0.28], "r²SCAN's_standard_error": 0.08, "methods'_agreement_beyond_0.05_eV": {"on_each_member's_sign": {"agree": 1, "disagree": 0, "too_close_to_tell": 2}, "on_each_pair's_order": {"agree": 3, "disagree": 0}}}}, "on_Zr_sites": {"substitution_energy_eV": {"count": 1, "mean": {"r²SCAN": 1.81, "PBEsol": 1.75, "RPBE": 1.65}, "methods'_agreement_beyond_0.05_eV": {"on_each_member's_sign": {"agree": 1, "disagree": 0}}}, "binding_to_the_vacancy_eV": {"count": 1, "mean": {"r²SCAN": -0.17, "PBEsol": -0.14, "RPBE": -0.12}, "methods'_agreement_beyond_0.05_eV": {"on_each_member's_sign": {"agree": 1, "disagree": 0}}}, "barrier_eV": {"count": 1, "mean": {"r²SCAN": 0.32, "PBEsol": 0.37, "RPBE": 0.31}, "methods'_agreement_beyond_0.05_eV": {"on_each_member's_sign": {"agree": 1, "disagree": 0}}}, "activation_over_the_host's_own_atom_eV": {"count": 1, "mean": {"r²SCAN": 0.15, "PBEsol": 0.2, "RPBE": 0.1}, "methods'_agreement_beyond_0.05_eV": {"on_each_member's_sign": {"agree": 1, "disagree": 0}}}}}, "hops": [{"hop": 1, "cell": 1, "between_sites_of": "Ru", "barrier_eV": {"r²SCAN": 0.64, "PBEsol": 0.63, "RPBE": 0.57}, "end_over_start_eV": {"r²SCAN": 0.18, "PBEsol": 0.15, "RPBE": 0.16}, "substitution_energy_eV": {"r²SCAN": 0.01, "PBEsol": -0.05, "RPBE": -0.01}, "binding_to_the_vacancy_eV": {"r²SCAN": -0.16, "PBEsol": -0.14, "RPBE": -0.12}, "activation_over_the_host's_own_atom_eV": {"r²SCAN": 0.28, "PBEsol": 0.2, "RPBE": 0.18}, "barrier_of_the_host's_own_atom_eV": {"r²SCAN": 0.53, "PBEsol": 0.56, "RPBE": 0.5}, "vacancy's_formation_energy_with_no_guest_eV": {"r²SCAN": 1.42, "PBEsol": 1.46, "RPBE": 1.37}, "log10_of_the_hop's_rate_per_s": {"100 °C": {"r²SCAN": 4.2, "PBEsol": 4.4, "RPBE": 5.2, "spread": 1.0}, "400 °C": {"r²SCAN": 8.3, "PBEsol": 8.5, "RPBE": 8.9, "spread": 0.6}}, "in_r²SCAN": {"with_no_vacancy": {"distance_from_the_site_Å": 0.2, "neighbours": {"Ru": {"count": 4, "shortest_Å": 2.67, "mean_Å": 2.72}, "Zr": {"count": 6, "shortest_Å": 2.81, "mean_Å": 2.91}}, "charge_e": -0.62, "volume_Å³": 16.5, "moment_μB": 0.0}, "at_the_start": {"neighbours": {"Ru": {"count": 3, "shortest_Å": 2.67, "mean_Å": 2.69}, "Zr": {"count": 6, "shortest_Å": 2.76, "mean_Å": 2.89}}, "charge_e": -0.82, "volume_Å³": 18.7, "moment_μB": 0.0, "atoms_near": "Ru -2.61 -0.58 0.04; Ru 1.81 -1.22 1.57; Ru -1.91 1.85 -0.57; Zr -0.92 -1.94 1.74; Zr 0.80 2.56 -0.90; Zr -1.22 0.01 -2.59; Zr 1.16 1.58 2.15; Zr -0.66 -2.60 -1.29; Zr 2.36 -1.52 -1.04; Zr -2.45 0.67 2.45"}, "at_the_top": {"neighbours": {"Ru": {"count": 1, "shortest_Å": 2.57, "mean_Å": 2.57}, "Zr": {"count": 8, "shortest_Å": 2.65, "mean_Å": 3.08}}, "charge_e": -0.9, "volume_Å³": 20.6, "moment_μB": 0.0, "atoms_near": "Ru 0.49 -1.59 1.96; Zr 1.27 -2.22 -0.69; Zr -0.84 2.51 -0.40; Zr -0.36 1.25 2.59; Zr 0.27 0.17 -2.89; Zr -2.64 -0.23 -1.85; Zr 2.62 0.22 2.07; Ru 1.37 2.66 -1.64; Zr 3.16 0.36 -1.28; Zr -1.89 -2.87 -0.75; Ru 1.02 3.14 1.31"}, "moving_most_across_the_top": "the guest", "at_the_end": {"neighbours": {"Ru": {"count": 4, "shortest_Å": 2.75, "mean_Å": 2.87}, "Zr": {"count": 6, "shortest_Å": 2.65, "mean_Å": 2.81}}, "charge_e": -0.91, "volume_Å³": 18.8, "moment_μB": 0.0}, "jump_Å": 2.62, "neighbours_left_behind": 5, "other_atoms_that_moved_over_1_Å": [], "band": [[0.0, 0.0], [0.1, 0.06], [0.3, 0.11], [0.6, 0.24], [1.1, 0.55], [1.5, 0.71], [2.0, 0.5], [2.4, 0.32], [2.5, 0.29], [2.6, 0.26]], "moved_with_spin": false, "rise_in_the_cell's_pressure_from_start_to_top_GPa": -0.01, "estimated_change_at_a_relaxed_volume_eV": {"barrier": 0.0}}}, {"hop": 2, "cell": 1, "between_sites_of": "Ru", "barrier_eV": {"r²SCAN": 0.86, "PBEsol": 0.84, "RPBE": 0.76}, "end_over_start_eV": {"r²SCAN": 0.35, "PBEsol": 0.33, "RPBE": 0.32}, "substitution_energy_eV": {"r²SCAN": 0.25, "PBEsol": 0.18, "RPBE": 0.23}, "binding_to_the_vacancy_eV": {"r²SCAN": -0.16, "PBEsol": -0.14, "RPBE": -0.12}, "activation_over_the_host's_own_atom_eV": {"r²SCAN": 0.0, "PBEsol": -0.03, "RPBE": -0.07}, "barrier_of_the_host's_own_atom_eV": {"r²SCAN": 1.02, "PBEsol": 1.01}, "vacancy's_formation_energy_with_no_guest_eV": {"r²SCAN": 0.53, "PBEsol": 0.53, "RPBE": 0.5}, "log10_of_the_hop's_rate_per_s": {"100 °C": {"r²SCAN": 1.2, "PBEsol": 1.5, "RPBE": 2.7, "spread": 1.5}, "400 °C": {"r²SCAN": 6.7, "PBEsol": 6.8, "RPBE": 7.5, "spread": 0.8}}, "in_r²SCAN": {"with_no_vacancy": {"distance_from_the_site_Å": 0.2, "neighbours": {"Ru": {"count": 3, "shortest_Å": 2.68, "mean_Å": 2.77}, "Zr": {"count": 7, "shortest_Å": 2.64, "mean_Å": 2.82}}, "charge_e": -0.91, "volume_Å³": 17.0, "moment_μB": 0.0}, "at_the_start": {"neighbours": {"Ru": {"count": 2, "shortest_Å": 2.8, "mean_Å": 2.86}, "Zr": {"count": 7, "shortest_Å": 2.68, "mean_Å": 2.83}}, "charge_e": -1.16, "volume_Å³": 20.7, "moment_μB": 0.0, "atoms_near": "Zr 2.03 1.74 -0.20; Zr -0.43 -2.65 0.44; Ru 0.68 1.89 1.95; Zr -1.46 0.16 2.39; Zr 1.17 -0.81 -2.50; Zr -2.47 -0.56 -1.38; Zr -1.52 2.46 -0.22; Ru 2.20 -1.89 -0.36; Zr 1.93 -0.86 2.04; Ru -2.99 -1.66 1.11"}, "at_the_top": {"neighbours": {"Zr": {"count": 8, "shortest_Å": 2.63, "mean_Å": 3.01}}, "charge_e": -1.12, "volume_Å³": 22.3, "moment_μB": 0.0, "atoms_near": "Zr -1.40 2.00 0.98; Zr 2.35 0.90 0.94; Zr -2.37 -1.28 -0.33; Zr 1.61 -1.62 -1.47; Zr -0.95 0.48 -2.85; Zr 0.01 -3.11 1.33; Ru -3.06 1.21 -0.97; Ru 0.99 1.29 3.03; Zr -1.05 -0.44 3.27; Zr 2.15 1.62 -2.19"}, "moving_most_across_the_top": "the guest", "at_the_end": {"neighbours": {"Ru": {"count": 2, "shortest_Å": 2.92, "mean_Å": 3.01}, "Zr": {"count": 7, "shortest_Å": 2.6, "mean_Å": 2.8}}, "charge_e": -1.18, "volume_Å³": 20.7, "moment_μB": 0.0}, "jump_Å": 2.49, "neighbours_left_behind": 5, "other_atoms_that_moved_over_1_Å": [], "band": [[0.0, 0.0], [0.1, 0.07], [0.7, 0.5], [1.4, 0.82], [1.9, 0.64], [2.3, 0.37], [2.5, 0.3]], "moved_with_spin": false, "rise_in_the_cell's_pressure_from_start_to_top_GPa": 0.16, "estimated_change_at_a_relaxed_volume_eV": {"barrier": 0.0}}}, {"hop": 3, "cell": 2, "between_sites_of": "Zr", "barrier_eV": {"r²SCAN": 0.32, "PBEsol": 0.37, "RPBE": 0.31}, "end_over_start_eV": {"r²SCAN": 0.04, "PBEsol": 0.08, "RPBE": 0.08}, "substitution_energy_eV": {"r²SCAN": 1.81, "PBEsol": 1.75, "RPBE": 1.65}, "binding_to_the_vacancy_eV": {"r²SCAN": -0.17, "PBEsol": -0.14, "RPBE": -0.12}, "activation_over_the_host's_own_atom_eV": {"r²SCAN": 0.15, "PBEsol": 0.2, "RPBE": 0.1}, "barrier_of_the_host's_own_atom_eV": {"r²SCAN": 0.35, "PBEsol": 0.32, "RPBE": 0.33}, "vacancy's_formation_energy_with_no_guest_eV": {"r²SCAN": 3.12, "PBEsol": 3.28, "RPBE": 2.94}, "log10_of_the_hop's_rate_per_s": {"100 °C": {"r²SCAN": 8.5, "PBEsol": 7.9, "RPBE": 8.7, "spread": 0.8}, "400 °C": {"r²SCAN": 10.7, "PBEsol": 10.4, "RPBE": 10.8, "spread": 0.4}}, "in_r²SCAN": {"with_no_vacancy": {"distance_from_the_site_Å": 0.4, "neighbours": {"Ru": {"count": 6, "shortest_Å": 2.7, "mean_Å": 2.8}, "Zr": {"count": 6, "shortest_Å": 2.78, "mean_Å": 3.08}}, "charge_e": -0.28, "volume_Å³": 14.9, "moment_μB": 0.0}, "at_the_start": {"neighbours": {"Ru": {"count": 6, "shortest_Å": 2.69, "mean_Å": 2.79}, "Zr": {"count": 5, "shortest_Å": 2.95, "mean_Å": 3.09}}, "charge_e": -0.21, "volume_Å³": 15.5, "moment_μB": 0.0, "atoms_near": "Ru 0.55 -1.96 -1.76; Ru -2.68 -0.33 -0.11; Ru 2.63 0.87 -0.09; Ru -1.62 2.25 0.35; Ru 1.77 -0.11 2.22; Ru 1.50 0.83 -2.38; Zr 0.54 2.28 1.78; Zr -1.83 0.88 -2.26; Zr 2.19 -2.08 0.57; Zr 0.39 2.85 -1.33; Zr -1.39 -2.88 0.25; Ru 0.10 -2.22 2.38"}, "at_the_top": {"neighbours": {"Ru": {"count": 5, "shortest_Å": 2.55, "mean_Å": 2.69}, "Zr": {"count": 4, "shortest_Å": 2.82, "mean_Å": 3.15}}, "charge_e": -0.15, "volume_Å³": 16.1, "moment_μB": 0.0, "atoms_near": "Ru -2.26 -0.26 -1.16; Ru 0.73 -2.14 1.36; Ru 2.42 0.05 1.16; Ru -1.05 2.38 -0.73; Zr 1.17 2.47 0.70; Ru 0.45 0.11 2.85; Zr -0.79 -2.78 -0.79; Zr -1.53 1.79 2.42; Zr 2.77 -1.95 -0.44; Ru 1.16 -1.85 -2.80; Ru 3.18 1.01 -1.21; Zr -1.25 0.95 -3.22"}, "moving_most_across_the_top": "the guest", "at_the_end": {"neighbours": {"Ru": {"count": 7, "shortest_Å": 2.52, "mean_Å": 2.75}, "Zr": {"count": 4, "shortest_Å": 2.84, "mean_Å": 3.11}}, "charge_e": -0.17, "volume_Å³": 14.9, "moment_μB": 0.0}, "jump_Å": 2.5, "neighbours_left_behind": 7, "other_atoms_that_moved_over_1_Å": [], "band": [[0.0, 0.0], [0.3, 0.07], [0.9, 0.28], [1.2, 0.32], [1.7, 0.25], [2.1, 0.14], [2.5, 0.08]], "moved_with_spin": false, "rise_in_the_cell's_pressure_from_start_to_top_GPa": 0.16, "estimated_change_at_a_relaxed_volume_eV": {"barrier": 0.02}}}, {"hop": 4, "cell": 3, "between_sites_of": "Ru", "barrier_eV": {"r²SCAN": 1.48, "PBEsol": 1.46, "RPBE": 1.3}, "end_over_start_eV": {"r²SCAN": 0.8, "PBEsol": 0.83, "RPBE": 0.71}, "substitution_energy_eV": {"r²SCAN": 0.58, "PBEsol": 0.46, "RPBE": 0.51}, "binding_to_the_vacancy_eV": {"r²SCAN": -0.1, "PBEsol": -0.09, "RPBE": -0.09}, "activation_over_the_host's_own_atom_eV": {"r²SCAN": 0.12, "PBEsol": 0.05, "RPBE": 0.01}, "barrier_of_the_host's_own_atom_eV": {"r²SCAN": 1.46, "PBEsol": 1.49, "RPBE": 1.38}, "vacancy's_formation_energy_with_no_guest_eV": {"PBEsol": 0.85, "RPBE": 0.92}, "log10_of_the_hop's_rate_per_s": {"100 °C": {"r²SCAN": -7.2, "PBEsol": -6.8, "RPBE": -4.6, "spread": 2.6}, "400 °C": {"r²SCAN": 2.0, "PBEsol": 2.2, "RPBE": 3.4, "spread": 1.4}}, "in_r²SCAN": {"with_no_vacancy": {"distance_from_the_site_Å": 0.1, "neighbours": {"Ru": {"count": 3, "shortest_Å": 2.72, "mean_Å": 2.76}, "Zr": {"count": 8, "shortest_Å": 2.68, "mean_Å": 2.89}}, "charge_e": -1.07, "volume_Å³": 17.8, "moment_μB": 0.0}, "at_the_start": {"neighbours": {"Ru": {"count": 2, "shortest_Å": 2.65, "mean_Å": 2.68}, "Zr": {"count": 8, "shortest_Å": 2.65, "mean_Å": 2.87}}, "charge_e": -1.4, "volume_Å³": 20.1, "moment_μB": 0.0, "atoms_near": "Zr -2.27 -0.96 0.99; Ru 0.41 2.55 0.62; Zr 2.12 0.74 1.45; Ru -2.07 1.70 0.33; Zr -1.80 0.04 -2.10; Zr 0.74 -2.06 1.72; Zr 0.71 2.00 -1.87; Zr 2.47 -0.81 -1.53; Zr -0.62 0.72 2.99; Zr -0.51 -2.74 -1.45"}, "at_the_top": {"neighbours": {"Zr": {"count": 6, "shortest_Å": 2.58, "mean_Å": 2.82}}, "charge_e": -1.23, "volume_Å³": 22.7, "moment_μB": 0.0, "atoms_near": "Zr -1.24 -2.26 0.16; Zr 2.62 -0.10 -0.02; Zr 0.07 2.69 -0.36; Zr -2.64 0.78 -0.40; Zr 1.11 1.26 2.54; Zr -1.14 -0.89 -2.81; Ru 1.06 0.61 -3.09"}, "moving_most_across_the_top": "the guest", "at_the_end": {"neighbours": {"Ru": {"count": 1, "shortest_Å": 2.43, "mean_Å": 2.43}, "Zr": {"count": 7, "shortest_Å": 2.7, "mean_Å": 2.85}}, "charge_e": -1.34, "volume_Å³": 21.8, "moment_μB": 0.0}, "jump_Å": 2.93, "neighbours_left_behind": 6, "other_atoms_that_moved_over_1_Å": [], "band": [[0.0, 0.0], [0.0, 0.09], [0.1, 0.34], [0.5, 0.6], [1.1, 1.09], [1.8, 1.46], [2.5, 1.18], [2.7, 1.02], [2.9, 0.97], [2.9, 0.91], [2.9, 0.87]], "moved_with_spin": false, "rise_in_the_cell's_pressure_from_start_to_top_GPa": 0.25, "estimated_change_at_a_relaxed_volume_eV": {"barrier": 0.02}}}], "run_times": ["r²SCAN relaxations and elastic bands in our DFT code, for a hop into a vacancy (99 atoms): 54 s on one H100.", "searches for lower electronic states, and single points in r²SCAN, PBEsol and RPBE, in our DFT code, 10 runs (99 to 100 atoms): 42 to 127 s each on one H200.", "a search for paths on the learned potential PET-MAD-S 1.6, 4 runs (99 atoms): 188 to 762 s each on 4 vCPUs (AMD EPYC).", "r²SCAN relaxations and elastic bands in our DFT code, for a hop into a vacancy (99 atoms): 504 s on 16 vCPUs (AMD EPYC).", "r²SCAN relaxations in our DFT code, of a guest on the host's site, 4 runs (100 atoms): 186 to 265 s each on 8 vCPUs (AMD EPYC).", "searches for lower electronic states, and single points in r²SCAN, PBEsol and RPBE, in our DFT code, 4 runs (100 atoms): 1,104 to 1,535 s each on 16 vCPUs (AMD EPYC).", "r²SCAN relaxations and elastic bands in our DFT code, for a hop into a vacancy, 6 runs (99 atoms): 24 to 40 s each on one H200.", "r²SCAN relaxation of an element's crystal in our DFT code, 3 runs (1 to 2 atoms): 9 to 12 s each on 8 vCPUs (AMD EPYC).", "PBEsol relaxation of an element's crystal in our DFT code, 3 runs (1 to 2 atoms): 7 to 9 s each on 8 vCPUs (AMD EPYC).", "RPBE relaxation of an element's crystal in our DFT code, 3 runs (1 to 2 atoms): 8 to 9 s each on 8 vCPUs (AMD EPYC).", "searches for lower electronic states, and single points in r²SCAN, PBEsol and RPBE, in our DFT code (100 atoms): 48 s on one H100."]}